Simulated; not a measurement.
{"formula": "Ba2AuInO4", "space_group": "P4/mmm", "property": "relaxed structure and formation energy", "method": {"name": "r²SCAN", "program": "dft", "known_error": "On oxides and halides in our tests, it missed measured formation enthalpies by 0.07 eV per atom and volumes by 1% on average. Its competing phases and elements may have used any of our builds. Put on one zero, their energies agreed within 0.13 meV per atom in nine of ten, but about one magnetic run in fifty ended in another state."}, "notes": ["A learned potential took the relaxation's first steps, and DFT finished it. No distortion of lower symmetry was looked for, except any that an order of spins or orbitals brings, so the crystal may be unstable against one.", "The values with spin–orbit coupling rest on a further run, with no atom moved. All the others leave it out.", "The hull is built from a list of measured and predicted phases of these elements, in the same method. Most of those were relaxed by a learned potential and then loosely by DFT, which in a few left the potential's cell as it was.", "In our tests the cohesive energies of 22 transition metals missed by 0.4 eV per atom on average, and a compound carries its elements' errors in proportion.", "A label such as O1 counts that element's sites, in the structure's order.", "The formation energy is relative to bcc Ba, fcc Au, tetragonal In and O₂ molecules.", "Our list of phases has no other structure of this formula, so none was compared.", "The gap of an oxide of Zn, Cd, In or tetravalent Sn in r²SCAN is often half the real one."], "structure": {"cell": {"a": 4.158, "c": 8.535}, "sites": [["Ba", "2g", 0, 0, 0.2753], ["Au", "1c", 0.5, 0.5, 0], ["In", "1d", 0.5, 0.5, 0.5], ["O", "2e", 0, 0.5, 0.5], ["O", "2h", 0.5, 0.5, 0.2343]], "relaxed_in": "r²SCAN", "before_relaxation": {"source": "a calculated one, made by putting other elements into a structure from the Materials Project or the Crystallography Open Database and relaxing it with the learned potential PET-OMat", "space_group": "P4/mmm", "cell": {"a": 4.21, "c": 8.671}, "sites": [["Ba", "2g", 0, 0, 0.2752], ["Au", "1c", 0.5, 0.5, 0], ["In", "1d", 0.5, 0.5, 0.5], ["O", "2e", 0, 0.5, 0.5], ["O", "2h", 0.5, 0.5, 0.2329]]}}, "values": {"formation_energy_eV_per_atom": -2.1, "energy_above_hull_meV_per_atom": 0, "cohesive_energy_eV_per_atom": 4.76, "band_gap_eV": 2.06, "gap_is_direct": false, "least_direct_gap_eV": 2.3, "density_g_per_cm3": 7.32, "volume_Å3_per_atom": 18.45, "magnetic_order": "none", "formation_energy_with_spin_orbit_eV_per_atom": -2.098, "band_gap_with_spin_orbit_eV": 2.08, "least_direct_gap_with_spin_orbit_eV": 2.16, "dimensions_of_bonding": 3, "is_polar": false, "nearest_neighbours_Å": {"Au–O": 2.0, "In–O": 2.08, "Ba–O": 2.83}, "neighbours": {"Ba": "8 O (4 at 2.83 and 4 at 2.96 Å)", "Au": "2 O at 2.00 Å (180° apart)", "In": "6 O (4 at 2.08 and 2 at 2.27 Å) [InO₆ octahedron]", "O1": "2 In at 2.08 Å (180° apart) and 4 Ba at 2.83 Å", "O2": "1 Au at 2.00 Å, 1 In at 2.27 Å (Au–O–In 180°) and 4 Ba at 2.96 Å"}, "shortest_distances_of_other_pairs_Å": {"Ba–In": 3.51, "Ba–Au": 3.76, "Ba–Ba": 3.84}, "lowest_mixture_of_other_formulas": [{"formula": "Ba2AuO3", "space_group": "Cmcm", "share_of_atoms": 0.375, "formation_energy_eV_per_atom": -2.098, "structure_is_by_analogy": true}, {"formula": "Ba3In2O6", "space_group": "I4/mmm", "share_of_atoms": 0.344, "formation_energy_eV_per_atom": -2.413, "structure_is_from": "the Materials Project"}, {"formula": "BaIn2O4", "space_group": "P2_1/m", "share_of_atoms": 0.219, "formation_energy_eV_per_atom": -2.17, "structure_is_from": "OQMD"}, {"formula": "Au", "share_of_atoms": 0.062}], "energy_above_that_mixture_meV_per_atom": -9}, "notes_on_the_results": {"notes": ["Through its 8 O, Ba shares faces with 5 Ba and 4 In, and corners with 8 Ba. Through its 6 O, In shares faces with 8 Ba, and corners with 4 In (In–O–In 180°). That count leaves out Au.", "The relaxed crystal is itself among the listed phases, one from OQMD.", "No moments survive from a start with parallel spins.", "The band gap is indirect, from M to Γ. The least direct gap lies at Γ."]}, "run_times": {"relaxation_and_ground_state": ["r²SCAN single point, 3 runs (8 atoms): from 5 s (75 k-points) to 6 s (294 k-points) on 4 vCPUs, summing to 17 s.", "r²SCAN relaxation (8 atoms, 64 k-points, 5 steps): 7 s on 4 vCPUs (AMD EPYC).", "r²SCAN single point with band energies, 2 runs (8 atoms, 64 k-points): 6 s (bands at 6 k-points) and 10 s (bands at 64 k-points) on 4 vCPUs (AMD EPYC).", "r²SCAN+SOC single point with band energies (8 atoms, 75 k-points, bands at 11 k-points): 20 s on 4 vCPUs (Intel Xeon Platinum 8375C).", "Together these used 4.0 vCPU-minutes."]}}